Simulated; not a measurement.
{"formula": "Ta5B2P", "space_group": "I4/mcm", "property": "surface energy and work function", "of": {"face": "(1 0 1)", "terminations": ["half a plane of Ta, with P at 0.31 Å beneath it as cut", "half a plane of Ta, with B at 0.41 Å beneath it as cut"]}, "method": {"name": "r²SCAN on a slab", "program": "dft", "known_error": "In our r²SCAN tests, work functions were 0.2 eV too low on average and up to 0.7 (37 faces of 16 crystals), and five elements' mean surface energies within 21% of measurement; compounds' are untested."}, "notes": ["The surface stress is rough: in our test on one face of a metal, it went from 0.8 to 1.9 N/m with the mesh and the thickness.", "The cut leaves half of one plane on each side, and a face that ends in a whole plane can have very different values.", "The slab's two sides differ, so its energy and stress are their means, and any pair of numbers is in the order of the terminations.", "The slab is bare and stoichiometric. A learned potential (PET-OMat) chose its cut and starting positions, from which r²SCAN relaxed it, with its middle held. A reconstruction may have been missed, and no other thickness was tried.", "The values leave out spin–orbit coupling."], "structure": {"cell": {"a": 6.167, "c": 11.47}, "sites": [["Ta", "4c", 0, 0, 0], ["Ta", "16l", 0.1669, 0.6669, 0.1411], ["B", "8h", 0.3827, 0.8827, 0], ["P", "4a", 0, 0, 0.25]], "relaxed_in": "r²SCAN", "starting_structure": "a calculated one from the Alexandria database", "slab": {"atoms": 64, "thickness_A": 10.9, "surface_cell": {"a": 6.17, "b": 13.02, "gamma": 90.0}}}, "values": {"mean_surface_energy_J_per_m2": 3.33, "work_function_eV": [3.86, 4.12], "mean_tensile_surface_stress_averaged_over_directions_N_per_m": 3.1, "outer_atoms_move_out_from_slab_middle_A": [{"Ta": -0.18}, {"Ta": -0.22}]}, "ground_state": {"method": "r²SCAN", "program": "dft", "energy_above_hull_meV_per_atom": 0, "magnetic_order": "none"}, "notes_on_the_results": {"notes": ["The cut breaks 36.1 Ta–Ta (2.81 to 3.25 Å), 18.7 Ta–B (2.41 to 2.48 Å) and 12.5 Ta–P (2.62 to 2.87 Å) bonds per nm², for the two new faces together.", "Another cut of this face gives 3.35 J/m², as the mean of its two sides.", "Another cut of this face gives 3.32 J/m²."]}, "run_times": {"this_property": ["The learned potential PET-OMat, first guess at the structure, which DFT may not use (16 atoms): 9 s on 4 vCPUs (Intel Xeon).", "The learned potential PET-OMat, screening and relaxations of candidate slabs, 3 runs (at most 112 atoms): from 66 s (1 face) to 3.5 min (13 faces) on 16 vCPUs (AMD EPYC), summing to 5.7 min.", "r²SCAN relaxation in a fixed cell, 7 runs (cell with vacuum): from 31 s (48 atoms, 25 k-points, 6 steps) to 4.5 min (64 atoms, 18 k-points, 7 steps) on 16 vCPUs, summing to 14 min.", "r²SCAN single point, 13 runs: from 14 s (32 atoms, 81 k-points, cell with vacuum) to 4.8 min (64 atoms, 45 k-points, cell with vacuum) on 16 vCPUs, summing to 19 min.", "Together these used 10 vCPU-hours.", "These runs were for 7 cuts of its faces together."]}}